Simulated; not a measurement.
{"formula": "KTaSiS5", "space_group": "P-1", "property": "electric field gradients and quadrupole couplings", "method": {"name": "r²SCAN", "program": "dft", "known_error": "In our tests on 74 crystals, 83 quadrupole couplings of various elements lay typically 10% from the measured ones, and within 25% four times in five, though small ones can be far off."}, "notes": ["The gradients are for atoms at rest. Vzz is the tensor's principal value of largest size. A coupling is the size of eQVzz/h, for the isotope's tabulated quadrupole moment Q (Stone, IAEA, INDC(NDS)-0833, 2021). A site's number counts its element's sites in the structure's order.", "Spin–orbit coupling is left out, which can move the gradients at and beside Ta. In our tests it moved some heavy elements' by next to nothing, and Bi's in Bi₂Se₃ by over half.", "The remaining notes are on the crystal's structure and ground state.", "The gap in r²SCAN is typically 20 to 30% too narrow, by our tests."], "caution": "Some of these results are doubtful; see the notes after them.", "structure": {"cell": {"a": 6.957, "b": 7.034, "c": 8.919, "alpha": 69.5, "beta": 79.5, "gamma": 74.7}, "sites": [["K", "2i", 0.0803, 0.3628, 0.3107], ["Ta", "2i", 0.2603, 0.9725, 0.9946], ["Si", "2i", 0.485, 0.6975, 0.38], ["S", "2i", 0.0672, 0.7632, 0.9714], ["S", "2i", 0.2082, 0.8759, 0.2973], ["S", "2i", 0.2704, 0.1566, 0.6979], ["S", "2i", 0.4304, 0.2484, 0.0063], ["S", "2i", 0.4465, 0.6114, 0.6395]], "relaxed_in": "r²SCAN", "starting_structure": "a guess, made by putting other elements into another crystal's structure, and relaxing or resizing it with learned potentials"}, "values": {"sites": {"K": {"Vzz_1e21_V_per_m2": 0.51, "asymmetry": 0.7, "Vzz_axis": "at 61° to its shortest bond (to S)", "isotope": "39K", "quadrupole_coupling_size_MHz": 0.749, "highest_NQR_line_MHz": 0.404}, "Ta": {"Vzz_1e21_V_per_m2": 11.6, "asymmetry": 0.17, "isotope": "181Ta", "quadrupole_coupling_size_MHz": 890, "highest_NQR_line_MHz": 190}, "Si": {"Vzz_1e21_V_per_m2": 1.98, "asymmetry": 0.77}, "S1": {"Vzz_1e21_V_per_m2": 2.98, "asymmetry": 0.83, "isotope": "33S", "quadrupole_coupling_size_MHz": 4.99, "highest_NQR_line_MHz": 2.77}, "S2": {"Vzz_1e21_V_per_m2": 9.51, "asymmetry": 0.63, "isotope": "33S", "quadrupole_coupling_size_MHz": 16.0, "highest_NQR_line_MHz": 8.49}, "S3": {"Vzz_1e21_V_per_m2": 9.98, "asymmetry": 0.56, "isotope": "33S", "quadrupole_coupling_size_MHz": 16.7, "highest_NQR_line_MHz": 8.81}, "S4": {"Vzz_1e21_V_per_m2": -3.81, "asymmetry": 0.33, "isotope": "33S", "quadrupole_coupling_size_MHz": 6.4, "highest_NQR_line_MHz": 3.26}, "S5": {"Vzz_1e21_V_per_m2": -11.5, "asymmetry": 0.61, "isotope": "33S", "quadrupole_coupling_size_MHz": 19.4, "highest_NQR_line_MHz": 10.3}}}, "ground_state": {"method": "r²SCAN", "program": "dft", "energy_above_hull_meV_per_atom": 0, "magnetic_order": "none"}, "notes_on_the_results": {"notes": ["Where the asymmetry is near 1, Vzz's sign and axis say little."]}, "run_times": {"this_property": ["r²SCAN single point with electric field gradients (16 atoms, 120 k-points): 7 s on 16 vCPUs (AMD EPYC)."]}}